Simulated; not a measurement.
{"formula": "TlLuSe2", "space_group": "R-3m", "property": "dielectric response", "method": {"name": "r²SCAN perturbation theory for the field, and r²SCAN+rVV10 finite displacements for the vibrations, at 0 K", "program": "dft", "known_error": "In our tests against measurements, in r²SCAN, electronic permittivities of main-group and closed-shell compounds were typically 4% too high (65 crystals), and static ones from 20 to 40 were 16% off (20, mostly measured at room temperature)."}, "notes": ["In our tests on crystals that have gaps under 1.5 eV and no Pb or Bi, the electronic permittivity was up to 40% off.", "The indices and the reflectance, at normal incidence, hold well below the gap and above the vibrations, and the polarisability is by Clausius and Mossotti's relation. A single permittivity is a mean over directions, and the single index and the reflectance follow from the mean electronic permittivity. The principal indices are listed lowest first, and the birefringence is their spread.", "Tensors have x along a and y in the plane of a and b, and a Born tensor is that of the atom at its site's listed position, with a row for each direction of the field.", "The listed frequencies are harmonic, at Γ and transverse, with each degenerate set given once. Stability away from Γ wasn't calculated.", "The values leave out spin–orbit coupling.", "The remaining notes are on the crystal's structure and ground state.", "The gap in r²SCAN+rVV10 is typically 20 to 30% too narrow, by our tests.", "With spin–orbit coupling a gap in r²SCAN+rVV10 is usually too narrow, so it needn't be nearer the real one than the gap without."], "values": {"static_permittivity": 21.3, "electronic_permittivity": 7.57, "ionic_permittivity": 13.7, "refractive_index": 2.75, "principal_refractive_indices": [2.698, 2.698, 2.853], "birefringence": 0.155, "reflectance_below_the_gap": 0.218, "electronic_polarisability_Å3_per_formula_unit": 18.0, "static_permittivity_tensor": [[18.9, 0, 0], [0, 18.9, 0], [0, 0, 25.9]], "electronic_permittivity_tensor": [[7.28, 0, 0], [0, 7.28, 0], [0, 0, 8.14]], "born_charges_e": [{"site": "Tl", "mean": 2.23, "tensor": [[1.69, 0, 0], [0, 1.69, 0], [0, 0, 3.32]]}, {"site": "Lu", "mean": 3.67, "tensor": [[4.15, 0, 0], [0, 4.15, 0], [0, 0, 2.71]]}, {"site": "Se", "mean": -2.95, "tensor": [[-2.92, 0, 0], [0, -2.92, 0], [0, 0, -3.01]]}], "infrared_active_frequencies_cm-1": [43, 67, 128, 166], "permittivity_that_each_adds": [1.97, 4.96, 5.8, 0.97], "other_optical_frequencies_cm-1": [134, 172], "highest_polar_longitudinal_frequency_cm-1": 201}, "structure": {"cell": {"a": 4.051, "c": 23.132}, "sites": [["Tl", "3a", 0, 0, 0], ["Lu", "3b", 0, 0, 0.5], ["Se", "6c", 0, 0, 0.234]], "relaxed_in": "r²SCAN+rVV10", "starting_structure": "a calculated one from the Materials Project"}, "ground_state": {"method": "r²SCAN+rVV10", "program": "dft", "energy_above_hull_meV_per_atom": 0, "magnetic_order": "none"}, "notes_on_the_results": {"notes": ["Of the 13.7 that the ions add to the mean permittivity, 5.80 comes from the vibration at 128 cm⁻¹ (kinetic energy 57% Se and 43% Lu), 4.96 from that at 67 cm⁻¹ (60% Tl and 31% Se) and 1.97 from that at 43 cm⁻¹ (62% Tl, 25% Lu and 14% Se). The polar vibrations' mean frequency, weighted by what each adds and taken over inverse squares, is 73 cm⁻¹.", "The lowest optical vibration's kinetic energy is 62% Tl, 25% Lu and 14% Se, and the highest one's 100% Se.", "The structure's symmetry forbids piezoelectricity."]}, "run_times": {"this_property": ["r²SCAN+rVV10 finite-difference Γ-point phonons with their ground state (4 atoms, 196 k-points): 8 s on 16 vCPUs (AMD EPYC).", "r²SCAN DFPT permittivity and Born charges with their ground state (4 atoms, 196 k-points, further k-points of its own for the field's response): 59 s on 4 vCPUs (AMD EPYC).", "Together these used 6.1 vCPU-minutes."]}}